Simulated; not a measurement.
{"step": "SiH2Cl* → SiH2* + Cl*", "face": "CoSi₂(110)", "about": "Part of a network of reactions for the thermal atomic layer deposition of CoSi2 on itself. The slab was cut from the crystal at rev-vdW-DF2's lattice (a = 5.349 Å), and is 7.6 Å thick, with its lowest 60% of atoms held and Co and Si outermost. In rev-vdW-DF2 its surface energy is 16% above that of the lowest face that was tried, (111), at chemical potentials midway between those of the film's equilibria with its two neighbouring solids. In rev-vdW-DF2's tests of this slab with Cl, CO and an adatom, a finer k-mesh than the energies' moved an energy of adsorption by up to 0.03 eV (1.8%), a wider cell (where the site was the same) by 0.02 eV (1.3%), and more held layers by 0.03 eV (1.8%), where the percentages are of those energies' mean size.", "method": "Plane-wave PAW DFT in our DFT code. rev-vdW-DF2 made the structures and vibrations, from starts that learned potentials proposed, and r²SCAN+rVV10, optB88-vdW and RPBE are single points on those structures. optB88-vdW is close kin to rev-vdW-DF2, so their agreement shows little, and RPBE has no dispersion, so it binds large fragments too weakly. A star marks what is adsorbed. Each fragment is alone in its cell on a clean face, where a film that grows is crowded and rough. Energies are electronic, with no zero-point energy unless they say so. The slab is Co30Si60, with its lowest 54 atoms held, in a cell of 1.21 nm² by 25 Å, with a dipole correction. Its k-mesh is 2×2 shifted for structures and 3×3 shifted for energies, which are extrapolated from a Gaussian smearing of 0.2 eV. Each energy had a search for lower electronic states. rev-vdW-DF2's also tested for a magnet, and the other methods have spin only where it found one. Wavenumbers are with the slab held still, so by the reduced mass the stretch of a bond to one of its atoms is too low, by up to about half where that atom is much the lighter. Reactants and products are each at their lowest found, and apart, from runs that aren't among those timed here. Atoms count as bonded within 1.22 times the sum of their covalent radii plus 0.1 Å, and hollows of different stacking aren't told apart.", "search": "The learned potential PET-MAD began 18 scans and 40 guesses with the bonds half made, and refined the lowest, which it also tried at 24 other places. Another learned potential climbed from 32 copies of the lowest tops. DFT tried 3 of the lowest paths, and a lower one may exist. Moves between sites and conformers are taken to be faster than the step. One calculator jumped between all these structures, which is the likely cause of any warning on its trajectory's energy.", "known_errors": ["Against 15 barriers of small molecules on Ru, Rh, Ir and NiAl, derived from measurements (three are those of functionals that match molecular beams, one of them RPBE), the mean absolute error was 0.41 eV (46% of the mean size) in rev-vdW-DF2, 0.50 (55%) in r²SCAN+rVV10, 0.35 (39%) in optB88-vdW and 0.16 (18%) in RPBE. On average rev-vdW-DF2 put the 7 from the gas 0.56 eV (77%) too low, the 5 splittings on the surface 0.29 eV (31%) too low and the 3 recombinations 0.28 eV (22%) too high. In rev-vdW-DF2, 29 differences between them of over 0.2 eV (0.87 on average) were 58% off, and 86% had the right sign. So rev-vdW-DF2 missed our pass mark (0.2 eV and 25%, with differences under 50% off and 85% right in sign). RPBE met it. Trends between faces are barely tested. No measured case had a halogen, a precursor or a large ligand, or was on Mo or a silicide.", "A random 162 steps were searched again on PET-MAD alone, about three times as hard and from another seed. In rev-vdW-DF2 its top was over 0.1 eV lower (about 14% of a typical barrier) in 24, and that much higher in 11. Only 10 of the lower ones were converged saddles that lead to the products, and those were at most 0.5 eV lower.", "As a test of the program alone, VASP made r²SCAN+rVV10 single points on the same structures for 1099 steps of smaller fragments without spin. Its barriers differed from our DFT code's by a mean 0.004 eV (0.6% of their mean size), and by at most 0.03."], "outcome": "The top is a saddle that was converged on DFT's forces, with a negative curvature along its mode. DFT relaxations from its two sides gave the structures before and after it. Those could stop at 0.05 eV/Å, so either may be a shelf and no true minimum.", "top_above_the_reactants_eV": {"rev-vdW-DF2": 0.49, "r²SCAN+rVV10": 0.58, "optB88-vdW": 0.49, "RPBE": 0.63, "range": "0.14 eV, 26% of their mean size (0.09 eV without RPBE)"}, "reaction_energy_eV": {"rev-vdW-DF2": 0.01, "r²SCAN+rVV10": -0.08, "optB88-vdW": 0.1, "RPBE": 0.11, "range": "0.19 eV, of values near zero (0.18 eV without RPBE)", "signs": "differ"}, "rates": {"about": "By transition-state theory, at kT/h over the highest in free energy of the top and the two sides, with no tunnelling, diffusion or count of equivalent paths. Where two fragments meet, a constant is per site, and is to be multiplied by both coverages. The adsorbate's atoms vibrate harmonically on a rigid slab, with imaginary modes and those under 50 cm⁻¹ raised to that, which understates the entropy of what is loosely bound.", "°C": [200, 300, 400], "forward": {"rev-vdW-DF2_zero_point_change_to_the_top_eV": -0.02, "rev-vdW-DF2_prefactor_over_the_top_at_300_°C_per_s": "5.4e+12", "log10_rate_constant_per_s": {"rev-vdW-DF2": [7.7, 8.6, 9.3], "r²SCAN+rVV10": [6.7, 7.8, 8.6], "optB88-vdW": [7.7, 8.6, 9.3], "RPBE": [6.2, 7.4, 8.2], "range": [1.5, 1.2, 1.1], "range_without_RPBE": [1.0, 0.8, 0.7]}}, "backward": {"rev-vdW-DF2_zero_point_change_to_the_top_eV": 0.01, "rev-vdW-DF2_prefactor_over_the_top_at_300_°C_per_s": "1.2e+13", "log10_rate_constant_per_s": {"rev-vdW-DF2": [7.8, 8.7, 9.4], "r²SCAN+rVV10": [5.8, 7.1, 8.0], "optB88-vdW": [8.8, 9.6, 10.1], "RPBE": [7.3, 8.3, 9.1], "range": [3.0, 2.5, 2.1], "range_without_RPBE": [3.0, 2.5, 2.1]}}}, "in_rev-vdW-DF2": {"apart": {"SiH2Cl*": "Si to 1 Co and 1 Si; H to 1 Co", "Cl*": "Cl to 1 Co and 1 Si", "SiH2*": "Si to 1 Co and 2 Si; H to 1 Co"}, "along_the_path": {"before": {"eV_against_the_top_on_the_structures_mesh": -0.17, "parting_Si1–Cl4_Å": 2.26, "bonded": "Si to 1 Co; Cl to 1 Co"}, "top": {"eV_against_the_top_on_the_structures_mesh": 0.0, "parting_Si1–Cl4_Å": 2.66, "bonded": "Si to 1 Co and 1 Si; Cl to 1 Co and 1 Si"}, "after": {"eV_against_the_top_on_the_structures_mesh": -0.37, "parting_Si1–Cl4_Å": 3.58, "bonded": "Si to 1 Co and 1 Si; Cl to 1 Co and 1 Si"}}, "at_the_top": {"bonds_to_the_slab_Å": {"Si1–Co(s)": [2.18], "Si1–Si(s)": [2.71], "Cl4–Si(s)": [2.39], "Cl4–Co(s)": [2.47]}, "own_bonds_Å": {"Si1–H2": 1.5, "Si1–H3": 1.5, "Si1–Cl4": 2.66}, "bader_charge_e": -0.21, "bader_charges_e": {"Si1": 1.66, "H2": -0.65, "H3": -0.62, "Cl4": -0.6}, "work_function_eV": {"clean": 5.09, "with_it": 4.95}, "d_band_centre_of_the_bonded_atoms_when_clean_eV": -1.17, "largest_move_of_a_slab_atom_Å": 0.2, "wavenumbers_cm-1": "82i 83 88 113 209 328 425 478 644 929 2102 2133", "structure_Å": "Si1 0.00 0.00 1.98; H2 -1.34 -0.53 2.37; H3 0.77 0.19 3.25; Cl4 -1.15 2.40 1.97; Co(s) 0.98 0.07 0.03; Si(s) -0.72 1.46 -0.18; Co(s) -0.26 3.68 0.06"}}, "run_times": ["a search for a fragment's poses with the learned potential PET-MAD (94 atoms): 169 s on 16 vCPUs (AMD EPYC).", "a search for a step's saddles with the learned potential PET-MAD (94 atoms): 1,412 s on 16 vCPUs (Intel Xeon).", "rev-vdW-DF2 search for a saddle and its ends in our DFT code, with the learned potential PET-MAD choosing the steps, 3 runs (94 atoms): 305 to 1,364 s each on 16 vCPUs (AMD EPYC, Intel Xeon).", "rev-vdW-DF2 relaxation of a slab in our DFT code (90 atoms): 25 s on 16 vCPUs (AMD EPYC).", "rev-vdW-DF2 single point on a slab in our DFT code, with a search for lower electronic states, 3 runs (90 to 94 atoms): 59 to 762 s each on 16 vCPUs (AMD EPYC, Intel Xeon).", "r²SCAN+rVV10 single point on a slab in our DFT code, with a search for lower electronic states, 2 runs (90 to 94 atoms): 132 to 197 s each on 16 vCPUs (AMD EPYC).", "optB88-vdW single point on a slab in our DFT code, with a search for lower electronic states, 2 runs (90 to 94 atoms): 122 to 154 s each on 16 vCPUs (Intel Xeon).", "RPBE single point on a slab in our DFT code, with a search for lower electronic states, 2 runs (90 to 94 atoms): 38 to 41 s each on 16 vCPUs (AMD EPYC).", "searches for saddles and their ends with a learned potential, and not DFT (94 atoms): 8 s on one shared H100.", "rev-vdW-DF2 force constants of an adsorbate by finite differences in our DFT code (94 atoms): 837 s on 16 vCPUs (Intel Xeon)."]}